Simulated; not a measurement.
{"formula": "C4H3KN2O4", "space_group": "C2/c", "property": "effective masses", "method": {"name": "r²SCAN+rVV10 without spin–orbit coupling or phonons, as the bare bands' conductivity masses, averaged over each edge's carriers at 300 K", "program": "The DFT code and BoltzTraP2 26.3.1"}, "notes": ["A carrier's mass is the harmonic mean over directions.", "The distance to the next band is the least at one k-point, among the states within 0.1 eV of the edge.", "A density-of-states mass gives the effective density of states at 300 K, and can lie under the conductivity mass where a band isn't parabolic.", "Coordinates of k are in the reciprocal axes of the conventional cell.", "The remaining notes are on the crystal's structure and ground state.", "The gap in r²SCAN+rVV10 is typically 20 to 30% too narrow, by our tests."], "caution": "Some of these results are doubtful; see the notes after them.", "structure": {"cell": {"a": 8.48, "b": 13.359, "c": 11.119, "beta": 99.58}, "sites": [["K", "8f", 0.1378, 0.0931, 0.4389], ["C", "8f", 0.1326, 0.2795, 0.8717], ["C", "8f", 0.1698, 0.1747, 0.8637], ["C", "8f", 0.1891, 0.3494, 0.1964], ["C", "8f", 0.2175, 0.3648, 0.8424], ["O", "8f", 0.0912, 0.1084, 0.904], ["O", "8f", 0.1101, 0.2686, 0.5484], ["O", "8f", 0.1299, 0.4469, 0.872], ["O", "8f", 0.1593, 0.1211, 0.1985], ["N", "8f", 0.0008, 0.3174, 0.9154], ["N", "8f", -0.0062, 0.4146, 0.9156], ["H", "8f", 0.0843, 0.3057, 0.1567], ["H", "8f", 0.163, 0.4291, 0.1887], ["H", "8f", 0.2162, 0.3275, 0.2924]], "relaxed_in": "r²SCAN+rVV10", "starting_structure": "a measured one from the Crystallography Open Database"}, "values": {"electron_mass_mₑ": 5.4, "electron_masses_by_direction_mₑ": {"at 37° from c": 2.2, "at 37° from the normal to the bc plane": 12, "along b": 46}, "electron_density_of_states_mass_mₑ": 7.1, "effective_density_of_conduction_states_at_300_K_per_cm3": 4.7e+20, "conduction_bottom_at": "zone-boundary point k = (0, 1, 0)", "distance_to_the_next_conduction_band_eV": 0.0, "hole_mass_mₑ": 14, "hole_masses_by_direction_mₑ": {"at 37° from the normal to the ab plane": 6.9, "along b": 20, "at 37° from a": 48}, "hole_density_of_states_mass_mₑ": 12, "effective_density_of_valence_states_at_300_K_per_cm3": 9.9e+20, "valence_top_at": "Γ", "distance_to_the_next_valence_band_eV": 0.0}, "ground_state": {"method": "r²SCAN+rVV10", "program": "dft", "energy_above_hull_meV_per_atom": 446, "magnetic_order": "none"}, "notes_on_the_results": {"on_the_method": {"known_error": "We have no test on bands as narrow as its electrons' and holes', whose masses depend strongly on the functional, and whose real carriers often hop as small polarons."}}, "run_times": {"this_property": ["r²SCAN+rVV10 single point with band energies, 5 runs (56 atoms, 18 k-points): from 28 s (bands at 32 k-points) to 99 s (bands at 320 k-points) on 16 vCPUs, summing to 5.0 min.", "BoltzTraP2, band interpolation and Boltzmann transport (56 atoms, 11 bands, 323 irreducible k-points): 4 s on 4 vCPUs (AMD EPYC).", "Together these used 81 vCPU-minutes."]}}